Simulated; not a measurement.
{"formula": "Ba4CuRe2O12", "space_group": "C2/m", "property": "refractive index and optical absorption", "method": {"name": "r²SCAN by independent particles, moved to HSE06's gap, without excitons, local fields, phonons or spin–orbit coupling", "program": "dft", "known_error": "We have no test on magnets, and in our tests on 54 other crystals with direct gaps over 1.2 eV, it missed the refractive index measured below the gap by 3% on average."}, "notes": ["The onsets share the error of HSE06's gap. In our tests on nine magnetic oxides of copper, HSE06's gap was always wider than the measured one, by 1.4 eV on average.", "Coordinates of k are in the reciprocal axes of the conventional cell.", "The remaining notes are on the crystal's structure and ground state.", "r²SCAN can choose the wrong magnetic order, or give one to a crystal that really has none."], "caution": "Some of these results are doubtful; see the notes after them.", "structure": {"cell": {"a": 10.148, "b": 5.594, "c": 9.726, "beta": 107.67}, "sites": [["Ba", "4i", 0.1323, 0, 0.3901], ["Ba", "4i", 0.2902, 0, 0.8762], ["Cu", "2a", 0, 0, 0], ["Re", "4i", 0.4258, 0, 0.2588], ["O", "4i", 0.2422, 0, 0.1347], ["O", "4i", 0.3875, 0, 0.642], ["O", "8j", 0.034, 0.255, 0.8695], ["O", "8j", 0.116, 0.2625, 0.6347]], "relaxed_in": "r²SCAN", "starting_structure": "a calculated one from the Open Quantum Materials Database"}, "values": {"refractive_index_at_long_wavelengths": 2.22, "electronic_permittivity": 4.94, "refractive_index_at_589_nm": 2.31, "refractive_index_at_589_nm_by_polarisation": {"at 44° from a": 2.26, "at 27° from c": 2.32, "along b": 2.35}, "birefringence_at_long_wavelengths": 0.074, "birefringence_at_589_nm": 0.093, "abbe_number": 19, "onset_of_direct_absorption_at_1_per_μm_eV": 3.66, "onset_above_band_gap_eV": 0.46, "onset_of_direct_absorption_at_10_per_μm_eV": 4.17, "direct_absorption_at_589_nm_per_μm": 0, "efficiency_of_an_ideal_solar_cell_0.5_μm_thick_by_direct_absorption_percent": 0.9}, "ground_state": {"method": "r²SCAN", "program": "dft", "energy_above_hull_meV_per_atom": 0, "magnetic_order": "ferromagnetic", "kind_of_order_is_decided_in_this_method": false}, "notes_on_the_results": {"notes": ["Every transition is moved up by 1.72 eV, which makes the least direct gap 3.20 eV, as in HSE06. That is also its band gap.", "The transition across r²SCAN's least direct gap, at a point near k = (0, 0.19, 0.5), is forbidden or nearly so: its Kane energy 2|p|²/m is under 0.01 eV. The first transition at that point whose mean Kane energy is 1 eV or more lies 2.17 eV higher.", "Direct absorption that is under 1 per μm, but can still matter in a thick piece, begins at the least direct gap of 3.20 eV.", "Some polarisation reaches 1 per μm at 3.23 eV, but from 3.27 to 3.60 eV none does, and only at 3.80 eV do they all. The first polarisation lies at 5° from a and the last perpendicular to the ab plane, 85° apart. In between, the strongest absorption falls back to 0.00 per μm, at 3.48 eV.", "Up to 10 eV, the mean ε₂, smoothed by 0.1 eV, has a peak of 8.9 at 6.0 eV.", "Sunlight (AM1.5G) offers 1.1 mA/cm² above the band gap of 3.20 eV, of which a film 500 nm thick on a mirror, with no reflection at its front, absorbs 0.3. With only the radiative loss of a perfect absorber with that gap, a film's efficiency would be 0.9%. That is as uncertain as the absorption near the edge.", "The shift exceeds the gap that it corrects, so the strength of the absorption near the edge is uncertain. Where that absorption is strong, the index is uncertain too, even at long wavelengths. In a magnet one shift for all transitions is crude, and those within an ion's own shell, which colour many such crystals, are missing. If p, d or f levels of Re form a band edge, spin–orbit coupling mixes them, which can brighten a weak or forbidden transition, though not one that parity forbids, and can shrink the spread between polarisations.", "A weaker band lies below the main absorption, and the onset at 1 per μm may be either's.", "The remaining notes are on the crystal's structure and ground state.", "The crystal's relaxation began in space group R-3m with 19 atoms in the primitive cell, and didn't keep that symmetry.", "The magnetic order is undecided, since the lowest states are too close to rank with confidence.", "Without a U, the gap in r²SCAN of a compound with moments on an open d shell can be several times too narrow."]}, "run_times": {"this_property": ["HSE06 single point with band energies (19 atoms, 30 k-points, bands at 9 k-points, spin-polarised): 70 s on 16 vCPUs (Intel Xeon).", "r²SCAN single point with independent-particle optics (19 atoms, 160 k-points, 40-point k-mesh for the optics, 168 bands, k·p interpolation between the k-points, spin-polarised): 58 s on 16 vCPUs (Intel Xeon).", "r²SCAN single point with independent-particle optics (19 atoms, 160 k-points, 1 k-point for the optics, 55 empty bands, spin-polarised): 27 s on 16 vCPUs (AMD EPYC).", "Together these used 41 vCPU-minutes."]}}